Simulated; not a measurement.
{"formula": "Mg2Pt2Al3", "space_group": "C2/m", "property": "Bader charges", "method": {"name": "r²SCAN, with Bader's analysis of the density", "program": "our DFT code", "known_error": "In our tests on over 100 crystals, our DFT code's and VASP's mean charges of an element differed by 0.01 e in the median, and by about 0.3 e at most, in perchlorates, where our DFT code's match a calculation with all the electrons."}, "notes": ["Sites are numbered by element in the order of the structure's list, and are given only where an element's atoms differ by 0.05 e or more.", "A Bader charge is not an oxidation state: in a salt it's usually smaller, and in an alloy it also counts how the atoms share the space.", "Our own script averages the atoms' charges, and gives any maximum of the density on a bond between two like atoms of a non-metal or metalloid to those atoms.", "Electrons between the atoms, as in an electride, count as an atom's unless the density has a maximum there.", "The values leave out spin–orbit coupling."], "structure": {"cell": {"a": 9.42, "b": 4.07, "c": 6.76, "beta": 112.18}, "sites": [["Mg", "4i", 0.3437, 0, 0.2002], ["Pt", "4i", 0.3669, 0, 0.7908], ["Al", "2a", 0, 0, 0], ["Al", "4i", 0.136, 0, 0.4491]], "relaxed_in": "r²SCAN", "starting_structure": "a calculated one from the Alexandria database"}, "values": {"mean_charges_e": {"Mg": 1.6, "Pt": -3.85, "Al": 1.5}, "charges_of_unlike_sites_e": {"Al1": 1.8, "Al2": 1.35}, "mean_basin_volumes_Å3": {"Mg": 6.2, "Pt": 38.1, "Al": 10.4}}, "ground_state": {"method": "r²SCAN", "program": "our DFT code", "energy_above_hull_meV_per_atom": 17, "magnetic_order": "none"}, "run_times": {"this_property": ["Our DFT code, r²SCAN single point with Bader charges (7 atoms, 800 k-points): 10 s on 16 vCPUs (AMD EPYC)."]}}